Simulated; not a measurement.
{"formula": "In2(N2H6)F8·2H2O", "space_group": "P-1", "property": "refractive index and optical absorption", "method": {"name": "r²SCAN+rVV10 by independent particles, moved to HSE06's gap, without excitons, local fields, phonons or spin–orbit coupling", "program": "dft", "known_error": "In our tests on 54 crystals with direct gaps over 1.2 eV, it missed the refractive index measured below the gap by 3% on average, while Abbe numbers were about a quarter too high, and absorption near the edge was often only half the measured."}, "notes": ["Local fields would lower the index and the absorption most for light polarised perpendicular to its chains.", "The onsets share the error of HSE06's gap. In our tests on 19 crystals other than halides to which it gave over 6 eV, HSE06 missed the measured gap, mostly an edge of absorption, by 0.65 eV on average, and was usually too narrow.", "The remaining notes are on the crystal's structure and ground state.", "The gap in r²SCAN+rVV10 is typically 20 to 30% too narrow, by our tests."], "values": {"refractive_index_at_long_wavelengths": 1.48, "electronic_permittivity": 2.18, "refractive_index_at_589_nm": 1.49, "refractive_index_at_589_nm_by_polarisation": {"at 37° from b": 1.47, "at 40° from a": 1.49, "at 57° from c": 1.5}, "birefringence_at_long_wavelengths": 0.033, "birefringence_at_589_nm": 0.033, "abbe_number": 86, "onset_of_direct_absorption_at_1_per_μm_eV": 7.44, "onset_above_band_gap_eV": 0.24, "onset_of_direct_absorption_at_10_per_μm_eV": 8.04, "direct_absorption_at_589_nm_per_μm": 0, "efficiency_of_an_ideal_solar_cell_0.5_μm_thick_by_direct_absorption_percent": 0.0}, "structure": {"cell": {"a": 5.725, "b": 6.148, "c": 6.743, "alpha": 70.21, "beta": 89.8, "gamma": 81.11}, "sites": [["N", "2i", 0.0632, 0.0345, 0.0732], ["H", "2i", 0.0516, 0.9427, 0.8098], ["H", "2i", 0.0989, 0.3858, 0.2901], ["H", "2i", 0.119, 0.1916, 0.9877], ["H", "2i", 0.2055, 0.9044, 0.1429], ["H", "2i", 0.2301, 0.1325, 0.4439], ["In", "2i", 0.4379, 0.5861, 0.7226], ["O", "2i", 0.2432, 0.2668, 0.3117], ["F", "2i", 0.1391, 0.4264, 0.7783], ["F", "2i", 0.2166, 0.9173, 0.6334], ["F", "2i", 0.3744, 0.6794, 0.0072], ["F", "2i", 0.3869, 0.6918, 0.3829]], "relaxed_in": "r²SCAN+rVV10", "starting_structure": "a measured one from the Crystallography Open Database"}, "ground_state": {"method": "r²SCAN+rVV10", "program": "dft", "energy_above_hull_meV_per_atom": 38, "magnetic_order": "none"}, "notes_on_the_results": {"notes": ["Every transition is moved up by 1.42 eV, which makes the least direct gap 7.26 eV, as in HSE06. The band gap in HSE06 is 7.20 eV, and without phonons nothing is absorbed between the two.", "The transition across r²SCAN+rVV10's least direct gap, at Γ, is forbidden or nearly so: its Kane energy 2|p|²/m is under 0.01 eV. The first transition at that point whose mean Kane energy is 1 eV or more lies 0.43 eV higher.", "Some polarisation reaches 1 per μm at 7.35 eV, and at 7.74 eV all of them do, a spread of 0.39 eV. The first polarisation lies at 29° from c and the last at 36° from a, 81° apart.", "Up to 14 eV, the mean ε₂, smoothed, has peaks of 1.1 at 8.9 eV and 1.8 at 13.6 eV."]}, "run_times": {"this_property": ["HSE06 single point with band energies (24 atoms, 36 k-points, bands at 7 k-points): 24 s on 16 vCPUs (AMD EPYC).", "r²SCAN+rVV10 single point with independent-particle optics, 2 runs (24 atoms, 96 k-points): 17 s (1 k-point for the optics, 42 empty bands) and 1.9 min (59 empty bands) on 16 vCPUs (AMD EPYC).", "Together these used 42 vCPU-minutes."]}}